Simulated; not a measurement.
{"formula": "Ag2CdSnS4", "space_group": "I-42m", "property": "point defect", "of": {"defect": "Sb on Sn's site"}, "method": {"name": "HSE06 supercell at one k-point, with the atoms held where r²SCAN+rVV10 left them after a search in PBEsol, and corrected for its size", "program": "VASP 6.6.1, with our DFT code for the band gap and the permittivities, and pydefect 0.10.1 for the correction", "known_error": "Twenty donors' levels were 0.13 eV from measured ones on average, but the eight deeper than 0.1 eV were 0.3 off and the worst 1.2."}, "notes": ["Charges from +1 to −1 were calculated, in a supercell of 48 atoms whose images lie 10.8 Å apart. There, at one mean-value k-point, away from Γ, VASP relaxed eight defect structures with PBEsol, and then, with r²SCAN+rVV10, the best at each charge that the defect held. A relaxation stops, often at its first step in the second functional, once it is predicted to gain under 4 meV more in the first or 8 meV in the second, and that gain is counted. One that runs out of steps may have up to 50 meV left. The size correction (after Kumagai and Oba) uses a static permittivity of 9.0 to 10.2 by axis.", "Only the nearest neighbours are listed, so longer bonds may be left out.", "The remaining notes are on the crystal's structure and ground state.", "r²SCAN+rVV10 puts Cu's and Ag's filled d levels too high, so such a compound's gap is typically 0.6 to 1.1 eV too narrow, and can close."], "caution": "Some of these results are doubtful; see the notes after them.", "values": {"host_band_gap_eV": 1.31, "stable_charges": [1, 0], "transition_levels": [{"charges": "+1/0", "above_valence_band_eV": 1.09, "below_conduction_band_eV": 0.22}]}, "structure": {"cell": {"a": 5.705, "c": 11.887}, "sites": [["Ag", "4d", 0, 0.5, 0.25], ["Cd", "2a", 0, 0, 0], ["Sn", "2b", 0, 0, 0.5], ["S", "8i", 0.24, 0.24, 0.3784]], "relaxed_in": "r²SCAN+rVV10", "starting_structure": "a calculated one from the Alexandria database"}, "ground_state": {"method": "r²SCAN+rVV10", "program": "our DFT code", "energy_above_hull_meV_per_atom": 13, "magnetic_order": "none"}, "notes_on_the_results": {"notes": ["VASP then ran HSE06 on three of the defect's structures and on the perfect cell, with the atoms held. Those are the states that were stable in r²SCAN or might become so, and the hybrid hasn't tested any other charge. The valence-band top is the perfect cell's highest level, moved by r²SCAN's step from its k-point to the true top, and the gap of 1.3 eV is HSE06's by our DFT code. These values leave out spin–orbit coupling, which narrows the ground state's gap by 0.03 eV.", "As the Fermi level rises through the gap, the defect's charge goes from +1 to 0. (+1/0) lies 1.09 eV above the valence-band top and 0.22 eV below the conduction-band bottom. No negative state was found to be stable in the gap (though the crossing (0/−1) lies only 0.14 eV inside the conduction band).", "Counting from the valence-band top, the study from r²SCAN+rVV10's energies, in the same gap, has (+1/0) at 0.94 eV.", "At a charge of +1, it has 4 S at 2.40 Å, where Sn had 4 S at 2.42 Å. At a charge of 0, with one unpaired electron and 85% of the atoms' spin on four S and one Sb, it has 4 S at 2.50 Å, where Sn had 4 S at 2.42 Å.", "Not every starting structure settled in the search for a distortion that traps an electron at a charge of +1, so a lower state at a charge of 0 may have been missed.", "The remaining notes are on the crystal's structure and ground state.", "Another structure of this formula, one from OQMD in space group Pc, lies 7 meV per atom below the crystal."]}, "run_times": {"this_property": ["Our DFT code, r²SCAN single point, 2 runs (8 atoms): 8 s (75 k-points) and 12 s (200 k-points) on 4 vCPUs (AMD EPYC).", "Our DFT code, r²SCAN single point with band energies, 3 runs (8 atoms): from 11 s (5×5×5 k-mesh, bands at 4 k-points) to 25 s (147 k-points, bands at 70 k-points) on 4 vCPUs (AMD EPYC), summing to 48 s.", "Our DFT code, HSE06 single point with band energies (8 atoms, 75 k-points, bands at 1 k-point): 40 s on 16 vCPUs (AMD EPYC).", "Our DFT code, r²SCAN DFPT Γ-point phonons, permittivity and Born charges with their ground state (8 atoms, 200 k-points, 600-point k-mesh for the density and further k-points of its own for the field's response): 59 s on 16 vCPUs (AMD EPYC).", "pydefect, finite-size charge corrections, 15 runs: 2 to 5 s each on 4 vCPUs (AMD EPYC), summing to 51 s.", "Its runs, timed or not, include those on the perfect crystal, and the semilocal search for the defect's structures."]}}